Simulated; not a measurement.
{"formula": "Rb5Li6B11O22", "space_group": "C2", "property": "relaxed structure and ground state", "method": {"name": "r²SCAN0", "program": "dft", "in_general": "The crystal is relaxed with density functional theory in a plane-wave PAW code, using r²SCAN0, a hybrid of r²SCAN with a quarter of exact exchange, with spin. DFT starts from a learned potential's guess (PET-MAD or PET-OMat) where that lies near the starting structure, and from the starting structure too where the guess goes far. A few collinear magnetic orders are tried wherever a moment survives, and the relaxation keeps the starting symmetry unless such an order lowers it. All this is at 0 K, for perfectly ordered crystals, without zero-point energy, spin–orbit coupling, a Hubbard U or long-range dispersion forces. Here r²SCAN relaxes each crystal first and searches its magnetic orders. r²SCAN0 then relaxes it again on a coarser k-mesh, and its energy is corrected to the usual mesh by the change that r²SCAN shows between the two. In HSE06, where we tested it, that leaves an error of about 2 meV per atom in an insulator, and up to 20 in a metal. Where both functionals give a crystal no moments and a gap of over 0.15 eV, and r²SCAN shows that the coarser mesh displaces its structure, that is corrected in the same way."}, "values": {"volume_Å3_per_atom": 12.19, "density_g_per_cm3": 2.91, "formation_energy_eV_per_atom": -2.546, "band_gap_eV": 7.15, "least_direct_gap_eV": 7.31, "magnetic_order": "none"}, "structure": {"cell": {"a": 11.585, "b": 7.067, "c": 13.704, "beta": 107.06}, "sites": [["Rb", "2a", 0, 0, 0], ["Rb", "4c", 0.1789, 0.1406, 0.7871], ["Rb", "4c", 0.2024, 0.3367, 0.4112], ["Li", "4c", 0.0812, 0.5198, 0.5942], ["Li", "4c", 0.2098, 0.3078, 0.047], ["Li", "4c", 0.2258, 0.6716, 0.7673], ["B", "2b", 0, 0.1432, 0.5], ["B", "4c", 0.0051, 0.849, 0.4095], ["B", "4c", 0.0134, 0.7117, 0.7652], ["B", "4c", 0.0485, 0.4138, 0.1638], ["B", "4c", 0.1457, 0.5558, 0.9257], ["B", "4c", 0.1563, 0.9048, 0.3164], ["O", "2b", 0, 0.332, 0.5], ["O", "2b", 0, 0.7421, 0.5], ["O", "4c", 0.0464, 0.0395, 0.5888], ["O", "4c", 0.0515, 0.5296, 0.2451], ["O", "4c", 0.0627, 0.4082, 0.9143], ["O", "4c", 0.0635, 0.7444, 0.6811], ["O", "4c", 0.0686, 0.8607, 0.2259], ["O", "4c", 0.1187, 0.7054, 0.8583], ["O", "4c", 0.13, 0.8711, 0.4066], ["O", "4c", 0.141, 0.3095, 0.1587], ["O", "4c", 0.2373, 0.4764, 0.6828], ["O", "4c", 0.2506, 0.0517, 0.0011]], "relaxed_in": "r²SCAN0", "starting_structure": "a measured one from the Crystallography Open Database", "before_relaxation": {"space_group": "C2", "cell": {"a": 11.625, "b": 7.101, "c": 13.744, "beta": 106.87}, "sites": [["Rb", "2a", 0, 0, 0], ["Rb", "4c", 0.1758, 0.1466, 0.7871], ["Rb", "4c", 0.2034, 0.3501, 0.4114], ["Li", "4c", 0.0799, 0.5226, 0.5963], ["Li", "4c", 0.2077, 0.3151, 0.0458], ["Li", "4c", 0.2266, 0.6755, 0.7673], ["B", "2b", 0, 0.1541, 0.5], ["B", "4c", 0.0058, 0.8561, 0.4099], ["B", "4c", 0.0134, 0.7168, 0.7655], ["B", "4c", 0.048, 0.4195, 0.1646], ["B", "4c", 0.1471, 0.5635, 0.9269], ["B", "4c", 0.1573, 0.9113, 0.3168], ["O", "2b", 0, 0.3392, 0.5], ["O", "2b", 0, 0.7504, 0.5], ["O", "4c", 0.0457, 0.0479, 0.5894], ["O", "4c", 0.0498, 0.5354, 0.2453], ["O", "4c", 0.0629, 0.416, 0.9139], ["O", "4c", 0.0642, 0.7543, 0.6813], ["O", "4c", 0.0698, 0.8657, 0.225], ["O", "4c", 0.1184, 0.7156, 0.8587], ["O", "4c", 0.1306, 0.8768, 0.4061], ["O", "4c", 0.14, 0.3174, 0.1591], ["O", "4c", 0.2362, 0.4804, 0.6836], ["O", "4c", 0.2495, 0.0596, 0.0011]]}}, "measured": ["Measured at 153 K: a = 11.625 Å, b = 7.101 Å, c = 13.744 Å and β = 106.87° (Yang et al., Crystal Growth & Design, 2011; COD 4500907). The relaxed volume is 1.2% smaller. In the measured cell, the relaxed fractional coordinates put every atom within 0.05 Å of its measured place."], "notes_on_the_results": {"notes": ["Relaxed Rb₅Li₆B₁₁O₂₂: space group C2, 44 atoms in the primitive cell, 12.19 Å³ per atom, 2.91 g/cm³", "Neighbours: Rb1 and Rb2 have 10 O at 2.79 to 3.44 Å and 2 Li at 3.18 to 3.38 Å [more O from 3.77 Å]. Rb3 has 9 O at 2.69 to 3.39 Å and 1 Li at 3.04 Å [1 more O at 3.57 Å]. Li1 has 4 O at 1.88 to 2.08 Å [LiO₄, with angles of 71 to 146°]. Li2 has 5 O at 1.92 to 2.21 Å. Li3 has 4 O at 1.83 to 2.02 Å [LiO₄, with angles of 72 to 133°]. B1, B4, B5 and B6 have 3 O at 1.32 to 1.41 Å. B2 and B3 have 4 O at 1.45 to 1.48 Å. O1, O10, O11 and O12 have 1 B at 1.32 to 1.33 Å, 2 Li at 1.83 to 2.02 Å and 2 Rb at 2.87 to 3.18 Å. O2 and O6 have 2 B at 1.45 to 1.47 Å (118 to 121° apart) and 2 Li at 1.97 to 2.08 Å. O3, O4 and O9 have 2 B at 1.37 to 1.48 Å (116 to 123° apart) and 2 Rb (1 at 2.69 to 2.79 and 1 at 3.24 to 3.39 Å). O5 has 2 B at 1.40 and 1.41 Å (121° apart), 1 Li at 2.21 Å and 2 Rb at 3.13 and 3.28 Å. O7 has 2 B at 1.39 and 1.45 Å (114° apart) and 3 Rb (1 at 3.12, 1 at 3.36 and 1 at 3.44 Å). O8 has 2 B at 1.38 and 1.48 Å (124° apart), 2 Li at 2.02 and 2.15 Å and 2 Rb at 3.36 and 3.40 Å. The shortest Li–B distance is 2.38 Å, Li–Li 2.62 Å and Rb–B 3.24 Å.", "Formation energy: −2.546 eV per atom, from bcc Rb (space group Im-3m), bcc Li (space group Im-3m), α-rhombohedral B (space group R-3m) and O₂ molecules.", "Magnetism: no moments.", "r²SCAN had relaxed the crystal to 12.37 Å³ per atom.", "Band gap (r²SCAN0): 7.15 eV, indirect, from a point near k = (0, 0.67, 0) to Γ. The least direct gap is 7.31 eV, at Γ. On this structure r²SCAN's gap is 5.02 eV, and its least direct gap is 5.17 eV. Here k is in the reciprocal axes of the conventional cell."]}, "run_times": {"this_calculation": ["The learned potential PET-MAD, first guess at the structure, which DFT may not use (44 atoms): 37 s on 4 vCPUs (Intel Xeon).", "r²SCAN single point, 3 runs (44 atoms): from 20 s (72 k-points) to 25 s (24 k-points, spin-polarised) on 16 vCPUs, summing to 66 s.", "r²SCAN single point (44 atoms, 9 k-points): 19 s on 4 vCPUs (Intel Xeon).", "r²SCAN relaxation (44 atoms, 24 k-points, 7 steps): 32 s on 16 vCPUs (Intel Xeon).", "r²SCAN0 relaxation (44 atoms, 9 k-points, 6 steps): 48 s on 16 vCPUs (AMD EPYC).", "r²SCAN single point with band energies, 2 runs (44 atoms, 24 k-points): 14 s (bands at 15 k-points) and 63 s (bands at 53 k-points) on 16 vCPUs.", "r²SCAN0 single point with band energies (44 atoms, 15 k-points, bands at 1 k-point): 3.3 min on 16 vCPUs (Intel Xeon).", "Together these used 1.9 vCPU-hours."]}}